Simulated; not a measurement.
{"formula": "MnTi5(PO4)6", "space_group": "P1", "property": "altermagnetism and spin splitting", "method": {"name": "r²SCAN+U (U = 1.7 eV on Mn and 1.4 eV on Ti)", "program": "dft", "known_error": "Its classing of a given order agreed with a second analysis for all 137 antiferromagnets in our tests, so it is as sure as the calculated order and structure."}, "notes": ["The remaining notes are on the crystal's structure and ground state.", "In our tests on oxides, the gap in r²SCAN with a U missed measured ones by 0.5 eV on average, and was about as often too wide as too narrow.", "r²SCAN+U can choose the wrong magnetic order, or give one to a crystal that really has none.", "With a U, an order of the d orbitals can distort a crystal far more than it really does."], "caution": "The crystal's structure or ground state is in some doubt; see the notes after the results.", "values": {"is_altermagnet": false, "largest_spin_moment_within_a_sphere_μB": 4.13}, "structure": {"cell": {"a": 8.432, "b": 8.471, "c": 8.476, "alpha": 61.53, "beta": 61.77, "gamma": 61.84}, "sites": [["Mn", "1a", 0, 0, 0], ["Ti", "1a", 0.1437, 0.1498, 0.1458], ["Ti", "1a", 0.2875, 0.2942, 0.2891], ["Ti", "1a", 0.4992, 0.5031, 0.5007], ["Ti", "1a", 0.6453, 0.6511, 0.6465], ["Ti", "1a", 0.7903, 0.7955, 0.7912], ["P", "1a", 0.1001, 0.6939, 0.3986], ["P", "1a", 0.1966, 0.6033, 0.8949], ["P", "1a", 0.3967, 0.1041, 0.6922], ["P", "1a", 0.5967, 0.8992, 0.195], ["P", "1a", 0.6914, 0.4024, 0.1026], ["P", "1a", 0.8945, 0.2003, 0.5991], ["O", "1a", 0.0319, 0.6636, 0.8245], ["O", "1a", 0.0495, 0.205, 0.4013], ["O", "1a", 0.106, 0.8878, 0.2471], ["O", "1a", 0.1309, 0.543, 0.3298], ["O", "1a", 0.18, 0.7478, 0.9589], ["O", "1a", 0.1968, 0.4067, 0.0515], ["O", "1a", 0.2474, 0.1048, 0.8875], ["O", "1a", 0.2545, 0.6259, 0.4847], ["O", "1a", 0.3278, 0.1372, 0.5399], ["O", "1a", 0.3934, 0.5714, 0.7372], ["O", "1a", 0.3986, 0.0553, 0.1966], ["O", "1a", 0.4814, 0.259, 0.6268], ["O", "1a", 0.5411, 0.3314, 0.1337], ["O", "1a", 0.553, 0.9065, 0.7154], ["O", "1a", 0.5641, 0.7417, 0.3909], ["O", "1a", 0.6243, 0.4859, 0.2573], ["O", "1a", 0.6551, 0.831, 0.0306], ["O", "1a", 0.7172, 0.5574, 0.905], ["O", "1a", 0.7371, 0.3973, 0.5678], ["O", "1a", 0.7425, 0.9644, 0.1765], ["O", "1a", 0.8244, 0.0367, 0.6554], ["O", "1a", 0.8877, 0.2528, 0.1081], ["O", "1a", 0.9019, 0.7182, 0.5542], ["O", "1a", 0.959, 0.179, 0.746]], "relaxed_in": "r²SCAN+U (U = 1.7 eV on Mn and 1.4 eV on Ti)", "starting_structure": "a calculated one from the Materials Project"}, "ground_state": {"method": "r²SCAN+U", "program": "dft", "energy_above_hull_meV_per_atom": 56, "magnetic_order": "antiferromagnetic"}, "notes_on_the_results": {"notes": ["In the calculated order, spins are opposed in all of the Ti1–Ti2 pairs at 2.94 Å and in all of the Mn–Ti1 pairs at 2.99 Å. An element's sites are numbered as they come in the structure. The real crystal's pattern can be another.", "It isn't an altermagnet, since a translation takes one spin's atoms to the other's, which makes the two spins' bands the same at every k-point. None of the orders that were searched is one.", "The remaining notes are on the crystal's structure and ground state.", "The crystal's structure is within 0.1 Å of space group R3.", "The crystal's relaxation began in space group R3 with 36 atoms in the primitive cell, and didn't keep that symmetry."]}}